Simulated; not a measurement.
{"formula": "PdGa2Br6Cl2", "space_group": "C2/m", "property": "spin–orbit splittings at the band edges", "method": {"name": "r²SCAN with spin–orbit coupling", "program": "dft", "known_error": "In our tests on 11 semiconductors with no atom heavier than tellurium, r²SCAN's split-off energies were typically 5% under the measured ones (in Carrier and Wei, arXiv:cond-mat/0403409), while its gaps are usually too narrow, and its spin splittings have had only one test against measurement (Sakano et al., arXiv:1205.3005)."}, "notes": ["The bands, and so the gap, were made self-consistent with spin–orbit coupling, with no atom moved.", "The crystal has an inversion, which with time reversal keeps every level twofold, so no band's spins are split.", "Coordinates of k are in the reciprocal axes of the conventional cell."], "caution": "The crystal's structure or ground state is in some doubt; see the notes after the results.", "structure": {"cell": {"a": 12.243, "b": 7.516, "c": 7.11, "beta": 93.25}, "sites": [["Pd", "2a", 0, 0, 0], ["Ga", "4i", 0.2145, 0, 0.3302], ["Br", "4i", 0.1603, 0, 0.6337], ["Br", "8j", 0.1194, 0.2291, 0.1477], ["Cl", "4i", 0.3868, 0, 0.3017]], "relaxed_in": "r²SCAN+rVV10", "starting_structure": "a calculated one from the Open Quantum Materials Database"}, "values": {"r²SCAN_gap_without_the_coupling_eV": 1.68, "r²SCAN_gap_with_the_coupling_eV": 1.64, "valence_top_at": "near k = (0.1, 0, 0.4)", "conduction_bottom_at": "zone-boundary point k = (0.5, 0.5, 0)", "valence_spin_splitting_meV": 0, "valence_spin_splitting_coefficient_α_eV_Å": 0, "conduction_spin_splitting_meV": 0, "conduction_spin_splitting_coefficient_α_eV_Å": 0}, "ground_state": {"method": "r²SCAN+rVV10", "program": "dft", "energy_above_hull_meV_per_atom": 0, "magnetic_order": "none"}, "notes_on_the_results": {"notes": ["Without the coupling, neither edge is a threefold level that lies clear of the other bands, so no split-off energy is given.", "The remaining notes are on the crystal's structure and ground state.", "In our tests on crystals of molecules, so narrow a gap in r²SCAN+rVV10 was typically 25 to 40% narrower than HSE06's."]}, "run_times": {"this_property": ["r²SCAN single point, 2 runs (11 atoms): 17 s (30 k-points) and 24 s (135 k-points) on 4 vCPUs (Intel Xeon).", "r²SCAN single point with band energies, 2 runs (11 atoms, 30 k-points): 10 s (bands at 83 k-points) and 11 s (bands at 76 k-points) on 16 vCPUs (Intel Xeon).", "r²SCAN single point with band energies (11 atoms, 30 k-points, bands at 17 k-points): 17 s on 4 vCPUs (Intel Xeon).", "r²SCAN+SOC single point with band energies (11 atoms, 30 k-points, with a search for the band edges over many further k-points): 39 s on 16 vCPUs (Intel Xeon).", "Together these used 20 vCPU-minutes."]}}